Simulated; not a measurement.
{"property": "core-level binding energies and their shifts (XPS)", "surface": "Ru(0001), with a quarter layer of O in hcp hollows (2×2)", "species": "What this step leaves on the surface.", "step": "Dissociative adsorption, on Ru(0001), with a quarter layer of O in hcp hollows (2×2): SiMe₃(NMe₂) dissociates at its bond to NMe₂", "equation": "SiMe₃(NMe₂) → SiMe₃* + NMe₂*", "notation": "A star marks what is bound to the surface. Me is methyl and NMe₂ is dimethylamido.", "molecules": ["SiMe₃(NMe₂), (dimethylamino)trimethylsilane (DMATMS)"], "structure_from": "r²SCAN+rVV10 in our DFT code relaxed it, after a search with a learned potential. In that functional the step's energy is -2.12 eV, where a negative one is downhill. That doesn't show that the step occurs, and the product may have lower forms.", "series": ["Core levels after a step on several surfaces: SiMe₃(NMe₂) dissociates at its bond to NMe₂, changing the surface"], "slab": "The slab was cut from the bulk crystal, with 4 atomic layers. The lowest 2 are held at the bulk's places. Here its cell has 64 Ru, 4 O, Si, 5 C, 15 H and N in all, on 1.01 nm², which makes 0.99 of the added species per nm².", "definition": "A binding energy is the energy that takes one electron out of that atom's core shell, with the other electrons relaxed and the nuclei held, as in the main line of an X-ray photoelectron spectrum (XPS). It counts from the Fermi level. For a shift from a gas, the clean face's work function is added. A shift is this line less the other, so that a positive one is a higher binding energy. Its initial-state part is the change in the depth of the shell's Kohn–Sham level without a hole, and its final-state part is the rest, which is negative where the hole is better screened. Satellites, multiplets and vibrations are left out.", "method": "Plane-wave PAW DFT in VASP 6.6.1, in r²SCAN, RPBE and PBEsol, all on that one structure, with a cutoff of 450 eV, real-space projectors, Gaussian smearing of 0.15 eV, a shifted 3×3 mesh, and the Coulomb kernel cut off across the vacuum. The PAW files are Ru, O, Si_GW, C, H and N_GW. Each energy is the difference of two self-consistent total energies, with and without the hole (ΔSCF). The hole is spherical and has no spin, and the rest of the core is frozen. The runs have no spin. The electron goes to the Fermi level. Our own classical correction, for a charge and its mirror image with the calculated dipole, takes out the repulsion of the hole's periodic images. Charges are Bader's, from critic2, and count the hole's own. They're only a rough guide to a shift, since a hole makes its atom's basin swell, and the border between two atoms of one element moves easily. So a species' gain of Bader electrons overstates what the hole draws from the slab, most of all where its atom is bonded to the surface. A bond here is a distance within about 0.4 Å of the sum of two covalent radii. For H that is 0.3 Å, so a line's fragment may be named without an H that bridges to the surface.", "scale": "The calculation gives only differences, so each functional is made to match one measured line of each element, which no shift depends on: Si 2p3/2 at 107.1 eV in SiH4 gas (our estimate from the 107.3 eV that Ozaki et al., 2016 give for Si 2p, which we take for the doublet's centre); N 1s at 405.52 eV in NH3 gas (as given by Jana and Herbert, 2023); C 1s at 290.84 eV in CH4 gas (as given by Wang and Chong, 2025); Ru 3d5/2 at 280 eV from the Fermi level in ruthenium (as given by the X-Ray Data Booklet); O 1s at 539.9 eV in H2O gas (as given by Ozaki et al., 2016).", "known_errors": "Our lab check was on faces of metals, clean and with atoms or small molecules. r²SCAN missed 19 measured shifts of the substrate's own top atoms by 0.07 eV on average, or 20% of their mean size (RPBE by 0.06 eV and PBEsol by 0.06 eV), and by 0.1 at most, and had the right sign in 15 of the 15 of 0.2 eV or more. It missed 34 binding energies by 0.20 eV on average, or 0.05% (RPBE by 0.26 eV and PBEsol by 0.27 eV), and by 0.7 at most. In a change of those from one species or surface to another it missed by 0.29 eV, or 23% of the changes' mean size. That met our own marks. It had no case like this one, with such a species on this sort of substrate, so these values' errors may be larger. On the molecules by which we chose the PAW files, r²SCAN's shifts differed on average from those of all-electron PySCF, whose whole core relaxes, by 0.18 eV for Si (7%; 6 molecules; 0.11 eV in the final-state part alone), 0.04 eV for N (1%; 8 molecules; 0.02 eV in the final-state part alone), 0.05 eV for C (1%; 10 molecules; 0.03 eV in the final-state part alone), 0.34 eV for Ru (5%; 3 molecules; 0.07 eV in the final-state part alone) and 0.03 eV for O (2%; 8 molecules; 0.05 eV in the final-state part alone). In tests on Al, Cu or Ru, a line moved by 0.02 eV on average and 0.07 at most with the holes twice as far apart, at the same coverage (6 holes, in PBEsol); by 0.01 eV on average and 0.02 at most with a finer k-mesh (6 holes, in PBEsol); by 0.04 eV on average and 0.14 at most with a cutoff of 600 eV and exact projectors (6 holes, in r²SCAN). At the top of a tall species the holes' distance moved one by 0.11 eV. No thicker slab of a metal was tested. No shift of a surface species from a free molecule was checked against measurements, and such a one also has the error of the face's vacuum level. The lines are for this coverage, and include the field of the species in the other cells. In three PBEsol tests outside metals, a quarter of the coverage moved a line by 0.14 to 0.37 eV, or 14 to 27% of the species' change to the vacuum level. A line also depends on its structure: bonds 0.02 Å shorter moved one molecule's Hf 4f by 0.22 eV.", "substrate": {"about": "Its own lines are of a hole in a supercell of 96 atoms of the bulk crystal, at the slab's calculated lattice. The scales' crystals have lattices of their own, so even a pure metal's line can differ a little from the one that sets its scale.", "binding_energy_eV": {"Ru 3d5/2": {"r²SCAN": 279.99, "RPBE": 280.0, "PBEsol": 279.99}}, "clean_face's_work_function_eV": {"r²SCAN": 5.21, "RPBE": 5.02, "PBEsol": 5.3}, "work_function_with_the_species_in_r²SCAN_eV": 3.98}, "lines": [{"line": "Si 2p3/2", "atom": "Si1", "which_is": "Si in C3H9Si, bonded to 3 C, and to O of the surface", "atoms_like_it_with_itself": 1, "bond_lengths_ang": {"C": [1.86, 1.86, 1.87], "surface O": [1.68]}, "height_over_the_clean_face's_outermost_heavy_atom_ang": 2.0, "binding_energy_eV": {"r²SCAN": 100.7, "RPBE": 100.73, "PBEsol": 100.67}, "shifts": [{"from": "free SiMe3(NMe2)'s Si bonded to N and 3 C", "eV": {"r²SCAN": 0.06, "RPBE": -0.04, "PBEsol": 0.11}, "initial-state_part_in_r²SCAN_eV": 1.71, "final-state_part_in_r²SCAN_eV": -1.65}], "in_r²SCAN": {"bader_charge_without_and_with_the_hole_e": [2.89, 2.24], "species'_gain_of_bader_electrons_with_the_hole": 0.49, "correction_for_the_hole's_images_already_included_eV": -0.12}}, {"line": "N 1s", "atom": "N2", "which_is": "N in C2H6N, bonded to 2 C, and to 2 Ru of the surface", "atoms_like_it_with_itself": 1, "bond_lengths_ang": {"C": [1.46, 1.47], "surface Ru": [2.13, 2.14]}, "height_over_the_clean_face's_outermost_heavy_atom_ang": 0.6, "binding_energy_eV": {"r²SCAN": 398.38, "RPBE": 398.47, "PBEsol": 398.65}, "shifts": [{"from": "free SiMe3(NMe2)'s N bonded to 2 C and Si", "eV": {"r²SCAN": -0.14, "RPBE": -0.2, "PBEsol": 0.07}, "initial-state_part_in_r²SCAN_eV": 3.19, "final-state_part_in_r²SCAN_eV": -3.33}], "in_r²SCAN": {"bader_charge_without_and_with_the_hole_e": [-1.04, -1.12], "species'_gain_of_bader_electrons_with_the_hole": 0.68, "correction_for_the_hole's_images_already_included_eV": -0.01}}, {"line": "C 1s", "atom": "C3", "which_is": "C in C2H6N, bonded to 3 H and N", "atoms_like_it_with_itself": 1, "bond_lengths_ang": {"H": [1.09, 1.1, 1.1], "N": [1.47]}, "height_over_the_clean_face's_outermost_heavy_atom_ang": 1.6, "binding_energy_eV": {"r²SCAN": 285.15, "RPBE": 285.17, "PBEsol": 285.11}, "shifts": [{"from": "free SiMe3(NMe2)'s C bonded to 3 H and N", "eV": {"r²SCAN": -0.8, "RPBE": -0.9, "PBEsol": -0.73}, "initial-state_part_in_r²SCAN_eV": 1.54, "final-state_part_in_r²SCAN_eV": -2.34}], "in_r²SCAN": {"bader_charge_without_and_with_the_hole_e": [0.29, -0.79], "species'_gain_of_bader_electrons_with_the_hole": 0.5, "correction_for_the_hole's_images_already_included_eV": -0.05}}, {"line": "C 1s", "atom": "C4", "which_is": "C in C2H6N, bonded to 3 H and N", "atoms_like_it_with_itself": 1, "bond_lengths_ang": {"H": [1.09, 1.1, 1.13], "N": [1.46]}, "height_over_the_clean_face's_outermost_heavy_atom_ang": 1.3, "binding_energy_eV": {"r²SCAN": 285.32, "RPBE": 285.31, "PBEsol": 285.28}, "shifts": [{"from": "free SiMe3(NMe2)'s C bonded to 3 H and N", "eV": {"r²SCAN": -0.63, "RPBE": -0.75, "PBEsol": -0.56}, "initial-state_part_in_r²SCAN_eV": 2.16, "final-state_part_in_r²SCAN_eV": -2.79}], "in_r²SCAN": {"bader_charge_without_and_with_the_hole_e": [0.3, -0.77], "species'_gain_of_bader_electrons_with_the_hole": 0.55, "correction_for_the_hole's_images_already_included_eV": -0.02}}, {"line": "C 1s", "atom": "C5", "which_is": "C in C3H9Si, bonded to 3 H and Si", "atoms_like_it_with_itself": 3, "bond_lengths_ang": {"H": [1.09, 1.09, 1.09], "Si": [1.86]}, "height_over_the_clean_face's_outermost_heavy_atom_ang": 2.5, "doubt": "With a hole in every cell the work function is under 2 eV, so the species probably draws too many electrons. In one such test, putting the holes twice as far apart cut those by 30%, and the line by 0.11 eV.", "binding_energy_eV": {"r²SCAN": 284.13, "RPBE": 284.22, "PBEsol": 284.13}, "shifts": [{"from": "free SiMe3(NMe2)'s C bonded to 3 H and Si", "eV": {"r²SCAN": -0.34, "RPBE": -0.41, "PBEsol": -0.31}, "initial-state_part_in_r²SCAN_eV": 1.28, "final-state_part_in_r²SCAN_eV": -1.62}], "in_r²SCAN": {"bader_charge_without_and_with_the_hole_e": [-0.78, -1.42], "species'_gain_of_bader_electrons_with_the_hole": 0.34, "range_of_the_like_atoms'_initial-state_shifts_from_this_one_eV": [-0.11, 0.05], "correction_for_the_hole's_images_already_included_eV": -0.17}}, {"line": "Ru 3d5/2", "atom": "Ru6", "which_is": "surface Ru bonded to O and 9 Ru, and to N of the species", "atoms_like_it_with_itself": 1, "bond_lengths_ang": {"O": [2.03], "Ru": "2.54 to 2.86", "species N": [2.13]}, "height_over_the_clean_face's_outermost_heavy_atom_ang": -1.1, "binding_energy_eV": {"r²SCAN": 280.24, "RPBE": 280.23, "PBEsol": 280.23}, "shifts": [{"from": "the substrate's own line", "eV": {"r²SCAN": 0.25, "RPBE": 0.23, "PBEsol": 0.24}, "initial-state_part_in_r²SCAN_eV": 0.25, "final-state_part_in_r²SCAN_eV": 0.0}], "in_r²SCAN": {"bader_charge_without_and_with_the_hole_e": [0.39, 0.06], "correction_for_the_hole's_images_already_included_eV": 0.0}}, {"line": "O 1s", "atom": "O7", "which_is": "surface O bonded to 3 Ru, and to Si of the species", "atoms_like_it_with_itself": 1, "bond_lengths_ang": {"Ru": [2.15, 2.19, 2.2], "species Si": [1.68]}, "height_over_the_clean_face's_outermost_heavy_atom_ang": 0.4, "binding_energy_eV": {"r²SCAN": 530.75, "RPBE": 530.79, "PBEsol": 531.0}, "in_r²SCAN": {"bader_charge_without_and_with_the_hole_e": [-1.33, -0.88], "correction_for_the_hole's_images_already_included_eV": -0.02}}, {"line": "Ru 3d5/2", "atom": "Ru8", "which_is": "surface Ru bonded to H and 9 Ru", "atoms_like_it_with_itself": 1, "bond_lengths_ang": {"H": [1.96], "Ru": "2.54 to 2.73"}, "height_over_the_clean_face's_outermost_heavy_atom_ang": -1.2, "binding_energy_eV": {"r²SCAN": 279.56, "RPBE": 279.58, "PBEsol": 279.61}, "shifts": [{"from": "the substrate's own line", "eV": {"r²SCAN": -0.44, "RPBE": -0.42, "PBEsol": -0.39}, "initial-state_part_in_r²SCAN_eV": -0.4, "final-state_part_in_r²SCAN_eV": -0.04}], "in_r²SCAN": {"bader_charge_without_and_with_the_hole_e": [0.03, -0.25], "correction_for_the_hole's_images_already_included_eV": 0.0}}, {"line": "Ru 3d5/2", "atom": "Ru9", "which_is": "surface Ru bonded to 9 Ru, and to N of the species", "atoms_like_it_with_itself": 1, "bond_lengths_ang": {"Ru": "2.54 to 2.80", "species N": [2.14]}, "height_over_the_clean_face's_outermost_heavy_atom_ang": -1.1, "binding_energy_eV": {"r²SCAN": 279.91, "RPBE": 279.91, "PBEsol": 279.92}, "shifts": [{"from": "the substrate's own line", "eV": {"r²SCAN": -0.09, "RPBE": -0.09, "PBEsol": -0.07}, "initial-state_part_in_r²SCAN_eV": -0.07, "final-state_part_in_r²SCAN_eV": -0.02}], "in_r²SCAN": {"bader_charge_without_and_with_the_hole_e": [0.15, -0.15], "correction_for_the_hole's_images_already_included_eV": 0.0}}], "agreement_of_the_functionals": {"shifts_whose_sign_they_agree_on": 5, "shifts_whose_sign_they_disagree_on": 0, "other_shifts_within_0.1_eV_of_zero_in_one_or_more": 3, "their_mean_span": "0.12 eV, or 35% of the shifts' mean size"}, "clean_face's_top_atoms'_binding_energies_in_r²SCAN_eV": ["O bonded to 3 Ru, 0.0 Å deep: 530.12", "Ru bonded to O and 9 Ru, 1.1 Å deep: 280.10", "Ru bonded to 9 Ru, 1.2 Å deep: 279.49", "Ru bonded to 12 Ru, 3.2 Å deep: 280.20"], "structure": {"about": "In Å, with z along the outward normal. The atoms with lines are numbered, and the rest of the species and the slab's nearest atoms follow.", "cell_ang": [[10.788, 0.0, 0.0], [-5.394, 9.343, 0.0], [0.0, 0.0, 22.0]], "atoms": ["Si1 0.00 0.00 0.00", "N2 -4.16 -1.66 -1.41", "C3 -4.33 -2.70 -0.39", "C4 -4.24 -0.37 -0.72", "C5 -0.92 1.55 0.48", "Ru6 -5.47 -1.80 -3.09", "O7 -0.13 -0.16 -1.66", "Ru8 -4.19 0.57 -3.26", "Ru9 -2.93 -1.80 -3.16", "H -1.96 1.54 0.15", "H -0.90 1.70 1.56", "H -0.44 2.42 0.01", "C -0.76 -1.55 0.71", "H -1.14 -1.42 1.72", "H -0.03 -2.37 0.72", "H -1.58 -1.88 0.06", "C 1.80 0.16 0.44", "H 2.23 1.06 0.00", "H 2.38 -0.69 0.08", "H 1.92 0.22 1.53", "H -4.23 -3.70 -0.81", "H -5.33 -2.61 0.07", "H -3.58 -2.58 0.40", "H -3.54 -0.36 0.12", "H -5.25 -0.17 -0.36", "H -3.88 0.51 -1.32", "O -6.95 -0.95 -1.99", "Ru 1.12 0.55 -3.27", "Ru -1.48 0.59 -3.21", "Ru -0.14 -1.75 -3.19", "O 1.18 3.65 -2.00", "Ru -4.21 -4.09 -3.22", "Ru -2.85 1.37 -5.26", "Ru -5.58 1.36 -5.24", "Ru -4.22 -1.02 -5.28", "Ru -2.87 -3.31 -5.28", "Ru -5.56 -3.29 -5.26", "Ru -1.51 -4.05 -3.24", "Ru -1.52 -0.99 -5.28", "Ru -2.77 2.88 -3.16", "Ru -6.92 -4.09 -3.25", "Ru -5.64 2.88 -3.16", "Ru -6.92 0.66 -3.16", "Ru -6.92 -0.99 -5.30", "Ru -8.30 -1.81 -3.16", "Ru -0.25 2.90 -3.17", "O -4.21 3.69 -2.03"]}, "run_times": ["the ground state of a slab in VASP, in PBEsol and then RPBE and then r²SCAN (90 atoms): 1,101 s on 16 vCPUs (AMD EPYC).", "a core hole of a slab in VASP, in PBEsol and then RPBE and then r²SCAN, 9 runs (90 atoms): 1,497 to 3,909 s each on 16 vCPUs (AMD EPYC)."]}